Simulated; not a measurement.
{"material": "amorphous Si₆₁B₃₉ oxynitride with 23% N", "nominal_atomic_percent": {"B": 14.89, "N": 14.22, "O": 47.6, "Si": 23.29}, "how_its_cells_were_made": "The learned potential PET-MAD-S 1.6 cooled 6 melts of about 100 atoms (starting temperature 3900 to 4500 K) at 110 to 120 K/ps, with its pressure corrected to DFT's, to 45% of their starting temperature, and then to 300 K in a few ps. VASP, in r²SCAN+rVV10 without spin, then relaxed each glass's atoms and volume at 0 K. Springs kept the hot anions from pairing. So fast a quench leaves more disorder than a real glass has, and the composition may really crystallise or unmix.", "caution": "Some of these results are doubtful; see the notes after them.", "cell": "Number 6 of 6. One cell's values scatter about the glass's.", "atoms_in_the_cell": {"B": 14, "N": 14, "O": 46, "Si": 23}, "structure": {"method": "A learned potential's quench, last relaxed in r²SCAN+rVV10 by our DFT code.", "cubic_cell_side_angstrom": 10.907, "positions_angstrom": {"B": [[0.15, 2.48, 2.35], [4.42, 9.81, 3.54], [2.8, 1.99, 10.67], [1.76, 4.03, 3.25], [1.04, 9.64, 6.45], [2.19, 9.61, 2.5], [4.29, 6.73, 1.16], [8.12, 5.79, 2.6], [1.04, 3.64, 0.7], [6.27, 8.82, 8.22], [10.34, 3.04, 8.38], [3.61, 1.9, 8.64], [2.61, 8.39, 4.67], [5.74, 4.76, 5.49]], "N": [[2.45, 3.37, 0.28], [3.09, 4.53, 3.07], [0.87, 5.05, 0.81], [2.06, 5.6, 8.98], [7.96, 10.38, 5.13], [10.51, 9.26, 6.42], [6.05, 0.91, 5.81], [3.64, 5.6, 0.57], [2.44, 1.4, 9.33], [6.59, 2.63, 7.9], [0.65, 4.92, 3.61], [6.09, 9.15, 7.01], [9.88, 2.2, 3.08], [3.07, 9.29, 3.59]], "O": [[0.29, 2.07, 7.92], [8.4, 0.32, 1.84], [1.91, 8.86, 5.73], [10.61, 4.35, 8.31], [0.11, 2.67, 0.98], [9.74, 8.8, 3.91], [4.78, 10.64, 2.48], [2.68, 9.8, 1.23], [8.57, 10.37, 10.36], [9.12, 8.69, 8.53], [7.82, 2.96, 1.36], [1.17, 5.2, 6.33], [5.01, 5.64, 4.75], [1.54, 10.69, 7.19], [9.6, 8.91, 1.32], [5.31, 9.51, 4.51], [2.83, 7.03, 4.56], [7.0, 1.62, 10.04], [8.73, 2.08, 5.62], [6.4, 8.46, 9.45], [7.01, 9.04, 1.05], [1.42, 2.73, 2.9], [4.42, 2.61, 9.55], [6.42, 4.17, 10.37], [10.84, 6.89, 7.82], [9.15, 2.69, 8.95], [3.43, 1.3, 0.75], [7.25, 1.81, 3.57], [3.99, 1.79, 7.35], [0.27, 2.97, 5.37], [5.17, 3.51, 1.58], [10.52, 0.35, 4.86], [9.54, 5.03, 5.42], [9.36, 5.58, 2.07], [7.03, 5.39, 1.85], [7.94, 6.36, 3.83], [8.62, 7.27, 6.31], [10.88, 10.72, 9.23], [4.47, 6.79, 2.51], [5.21, 3.53, 5.76], [0.45, 7.3, 2.31], [0.85, 9.79, 2.67], [4.95, 10.25, 10.77], [8.47, 0.34, 8.03], [4.78, 7.72, 0.38], [6.98, 5.14, 5.94]], "Si": [[10.13, 1.91, 4.78], [8.38, 9.9, 0.95], [5.45, 2.22, 6.69], [2.24, 5.27, 10.54], [3.8, 5.99, 3.76], [0.17, 4.6, 5.21], [9.35, 10.22, 8.98], [0.07, 5.73, 2.2], [7.9, 1.73, 8.64], [5.8, 8.87, 0.0], [6.3, 10.08, 5.67], [7.53, 1.15, 5.02], [9.8, 7.94, 7.25], [8.34, 1.83, 2.38], [0.81, 5.5, 7.92], [3.68, 4.13, 1.47], [6.65, 4.02, 1.07], [10.59, 8.7, 2.55], [3.99, 10.73, 1.06], [9.6, 9.9, 5.1], [8.25, 5.99, 5.39], [1.06, 0.74, 8.43], [6.03, 2.85, 9.51]]}}, "density": {"method": "The volume that VASP's r²SCAN+rVV10 gave after the learned potential's quench.", "known_error": "It was 4% from the measured density (root mean square) in 45 oxide glasses and dense films.", "g_per_cm3": 2.21}, "thermal_conductivity": {"method": "Calculated by the harmonic theory of Allen and Feldman, in r²SCAN+rVV10 without spin, by our plane-wave PAW DFT code. That relaxed the cell's atoms again at its volume, to 0.003 eV/Å, and found its force constants by perturbation theory, at 500 eV and Γ. They were interpolated to 4×4×4 wavevectors, with the long-ranged forces of the Born charges. A mode's diffusivity sums its couplings to the others by the heat flux, and we gave that sum's delta function a Gaussian's standard deviation of 1.8 meV, which is four spacings of the lower half of the modes. The modes have Bose–Einstein statistics, and the structure is frozen at every temperature. Anharmonicity, the long free paths of sound waves, any electrons' heat and a film's interfaces are left out.", "known_error": "It usually reads low, and it failed its check on films. For about 55 bulk oxide glasses at room temperature, it gave a median 0.8 of the measured value, and 0.65 to 1.1 for eight in ten. About a quarter of those were measured as diffusivities, which we multiplied by our own heat capacities. For 19 oxide and nitride films the median was 0.8 too, but that range was 0.5 to 1.6, and it predicted the changes between one laboratory's films no better than assuming none. In–Zn and In–Ga–Zn oxides read 0.45 to 0.75, and no oxide of Hf or Zr could be checked. Other temperatures are nearly unchecked, and the cold values can be much lower still, as Si₃N₄'s was at 100 K.", "at_300_k_w_per_m_k": 0.839, "along_x_y_and_z_at_300_k_w_per_m_k": [0.887, 0.805, 0.826], "by_temperature_w_per_m_k": {"100 K": 0.388, "150 K": 0.554, "200 K": 0.676, "250 K": 0.768, "300 K": 0.839, "400 K": 0.941, "500 K": 1.01, "600 K": 1.05}}, "dielectric_response": {"method": "Perturbation theory in r²SCAN+rVV10 by our DFT code, on a shifted 2×2×2 mesh, with the ions' part from the harmonic modes at Γ. One soft mode can dominate that part in a cell.", "known_error": "These weren't themselves checked against measurements. In 356 oxide cells both constants were a median 2% above those of a method in VASP, whose static constant erred by about 25% against measured oxides. That one was 1.6 to 1.8 times too high for five of nine films with much La or Zr, and only 0.4 to 0.6 of the four highest measured constants, those of Nb₂O₅, SrTa₂O₆, LaLuO₃ and a bismuth borate.", "electronic_dielectric_constant": 2.44, "static_dielectric_constant": 4.29, "mean_born_charges_e": {"B": 2.15, "N": -1.93, "O": -1.67, "Si": 3.21}}, "notes_on_the_results": {"caution": ["In this cell, as last relaxed in r²SCAN+rVV10 by our DFT code, boron has only two neighbours within 2 Å at 1 of 14 sites. The learned potential's fast quench often leaves such atoms, which a real glass needn't have. In r²SCAN+rVV10, cells with them typically have a harmonic mode at 1,800 to 2,100 cm⁻¹, which cells without them lack."]}, "run_times": ["r²SCAN+rVV10 relaxation, perturbation theory with a field and Allen–Feldman sums in our DFT code (97 atoms): 349 s on 16 vCPUs (AMD EPYC)."]}